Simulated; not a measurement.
{"formula": "HfIr2", "space_group": "C2/m", "property": "Bader charges", "method": {"name": "r²SCAN, with Bader's analysis of the density", "program": "our DFT code", "known_error": "In our tests on over 100 crystals, our DFT code's and VASP's mean charges of an element differed by 0.01 e in the median, and by about 0.3 e at most, in perchlorates, where our DFT code's match a calculation with all the electrons."}, "notes": ["Sites are numbered by element in the order of the structure's list, and are given only where an element's atoms differ by 0.05 e or more.", "A Bader charge is not an oxidation state: in a salt it's usually smaller, and in an alloy it also counts how the atoms share the space.", "Our own script averages the atoms' charges, and gives any maximum of the density on a bond between two like atoms of a non-metal or metalloid to those atoms.", "Electrons between the atoms, as in an electride, count as an atom's unless the density has a maximum there.", "The values leave out spin–orbit coupling."], "values": {"mean_charges_e": {"Hf": 1.81, "Ir": -0.91}, "charges_of_unlike_sites_e": {"Ir1": -1.03, "Ir2": -0.64, "Ir3": -0.98}, "mean_basin_volumes_Å3": {"Hf": 11.5, "Ir": 18.3}}, "structure": {"cell": {"a": 8.858, "b": 4.049, "c": 5.564, "beta": 105.4}, "sites": [["Hf", "4i", 0.3544, 0, 0.1865], ["Ir", "2a", 0, 0, 0], ["Ir", "2c", 0, 0, 0.5], ["Ir", "4i", 0.3223, 0, 0.667]], "relaxed_in": "r²SCAN", "starting_structure": "a calculated one from the Alexandria database"}, "ground_state": {"method": "r²SCAN", "program": "our DFT code", "energy_above_hull_meV_per_atom": 63, "magnetic_order": "none"}, "notes_on_the_results": {"notes": ["The remaining notes are on the crystal's structure and ground state.", "The crystal lies 63 meV per atom above another structure of this formula, one from OQMD in space group I4_1/amd."]}, "run_times": {"this_property": ["Our DFT code, r²SCAN single point with Bader charges (6 atoms, 972 k-points): 36 s on 4 vCPUs (AMD EPYC)."]}}